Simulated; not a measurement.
{"formula": "MgSiAs2", "space_group": "I-42d", "property": "surface energy and band edges", "of": {"face": "(1 1 0)", "termination": "As, with MgSi at 0.15 Å beneath it as cut"}, "method": {"name": "r²SCAN on a slab, with HSE06 for the band edges that are marked so", "program": "dft", "known_error": "In our tests on ten faces, ionisation energies were on average 0.4 eV off in HSE06 and 0.8 in r²SCAN, and up to 1.1 and 1.7 too low (MgO), and seven faces' affinities 0.3 and 0.4 eV off on average, and up to 0.9 and 1.2; the surface energy is untested."}, "notes": ["The band edges are the crystal's own, and leave out the face's states in the gap.", "The cut breaks 4.5 Mg–As (2.62 Å) and 4.5 Si–As (2.36 Å) bonds per nm², for the two new faces together.", "The slab is bare and stoichiometric. A learned potential (PET-OMat) chose its cut and starting positions, from which r²SCAN relaxed it, with its middle held. A reconstruction may have been missed.", "The remaining notes are on the crystal's structure and ground state.", "The gap in r²SCAN is typically 20 to 30% too narrow, by our tests."], "values": {"surface_energy_J_per_m2": 0.74, "ionisation_energy_eV": 5.32, "electron_affinity_eV": 3.8, "ionisation_energy_hse06_eV": 5.51, "electron_affinity_hse06_eV": 3.7, "gap_at_face_eV": 1.09, "empty_surface_states_below_conduction_bottom_eV": 0.43, "tensile_surface_stress_averaged_over_directions_N_per_m": 0.8, "outer_atoms_move_out_from_slab_middle_A": {"As": 0.29}}, "structure": {"cell": {"a": 5.917, "c": 10.686}, "sites": [["Mg", "4a", 0, 0, 0], ["Si", "4b", 0, 0, 0.5], ["As", "8d", 0.2865, 0.25, 0.125]], "relaxed_in": "r²SCAN", "starting_structure": "a calculated one from the Materials Project", "slab": {"atoms": 40, "thickness_A": 20.9, "surface_cell": {"a": 6.79, "b": 6.79, "gamma": 103.9}}}, "ground_state": {"method": "r²SCAN", "program": "dft", "energy_above_hull_meV_per_atom": 0, "magnetic_order": "none"}, "run_times": {"this_property": ["The learned potential PET-OMat, first guess at the structure, which DFT may not use (8 atoms): 8 s on 4 vCPUs (Intel Xeon).", "The learned potential PET-OMat, screening and relaxations of candidate slabs, 3 runs (at most 128 atoms): from 50 s (1 face) to 6.0 min (13 faces) on 16 vCPUs, summing to 7.7 min.", "r²SCAN relaxation in a fixed cell, 8 runs (cell with vacuum): from 35 s (24 atoms, 9 k-points, 3 steps) to 12 min (64 atoms, 12 k-points, 6 steps) on 16 vCPUs (AMD EPYC), summing to 34 min.", "r²SCAN single point, 9 runs: from 11 s (8 atoms, 54 k-points) to 4.0 min (8 atoms, 1,040 k-points) on 4 vCPUs, summing to 10 min.", "r²SCAN single point, 19 runs: from 12 s (16 atoms, 105 k-points) to 8.3 min (64 atoms, 48 k-points, cell with vacuum) on 16 vCPUs, summing to 30 min.", "r²SCAN single point with band energies, 4 runs (cell with vacuum): from 3.1 min (40 atoms, 9 k-points, bands at 20 k-points) to 5.2 min (64 atoms, 15 k-points, bands at 18 k-points) on 16 vCPUs, summing to 18 min.", "r²SCAN single point with band energies (8 atoms, 75 k-points, bands at 1 k-point): 10 s on 4 vCPUs (Intel Xeon).", "HSE06 single point with band energies (8 atoms, 75 k-points, bands at 3 k-points): 28 s on 16 vCPUs (AMD EPYC).", "HSE06 single point, 4 runs (cell with vacuum): from 1.8 min (24 atoms, 4 k-points) to 1.8 h (48 atoms, 6 k-points) on 16 vCPUs (AMD EPYC), summing to 2.5 h.", "Together these used 65 vCPU-hours.", "These runs were for 6 cuts of its faces together."]}}